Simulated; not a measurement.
{"formula": "PbZnCl4", "space_group": "I4_1/amd", "property": "orbital make-up of the electronic states", "method": {"name": "r²SCAN+rVV10, with Löwdin's projections of the states", "program": "our DFT code", "known_error": "In our tests on 61 crystals, our DFT code and VASP agreed within 0.05 eV on a centre and 1 point on a share nine times in ten, but another choice of orbitals often changes a share by 10 to 60% of itself, and typically moves a centre by 0.1 eV, or by 0.3 for an early metal's d and 0.7 for a metal's p."}, "notes": ["Our DFT code projects the states on free atoms' orbitals, made orthogonal by Löwdin's method, and our own script averages over energy, so counts and shares are approximate.", "A shell's centre is the mean energy of the middle 80% of its filled states, over all its element's atoms, and its marks are the means around their 10% and 90% points. Its count includes its share of the bonds, so a formally empty shell has one too.", "In our tests against measurement (in arXiv:1505.05245 and arXiv:2007.11150), r²SCAN put the d states of Zn and Cd 1.6 to 3.2 eV too high.", "Energies are from the valence-band top, and states are counted down to −17 eV. A shell may have gaps between its marks, so its centre is a mean and needn't be a level. Weight in a distant band can pull a mark far out, and the centre too.", "The shares of the highest filled and the lowest empty state are means over any states that are degenerate with them. Those within 0.3 eV can differ, since a flatter band nearby can outweigh that state.", "The rest of the states lies in shells that aren't named, such as most elements' outer s, or in no orbital, as between the atoms. Most metals' empty p shells aren't projected on, so their neighbours' counts and shares take in part of that weight.", "These states are calculated without spin–orbit coupling, which would split Pb 6p.", "The remaining notes are on the crystal's structure and ground state.", "Without spin–orbit coupling, the gap in r²SCAN+rVV10 of a halide of Tl or Pb is typically about 10% too narrow.", "With spin–orbit coupling a gap in r²SCAN+rVV10 is usually too narrow, so it needn't be nearer the real one than the gap without."], "structure": {"origin_choice": 2, "cell": {"a": 9.17, "c": 8.068}, "sites": [["Pb", "4a", 0, 0.75, 0.125], ["Zn", "4b", 0, 0.25, 0.375], ["Cl", "16h", 0, 0.0644, 0.1917]], "relaxed_in": "r²SCAN+rVV10", "starting_structure": "a calculated one from the Alexandria database"}, "values": {"filled_shells": {"Pb 6s": {"electrons_per_atom": 2.0, "centre_eV": -5.7, "lower_mark_eV": -7.2, "upper_mark_eV": -0.5}, "Pb 6p": {"electrons_per_atom": 1.2, "centre_eV": null, "lower_mark_eV": null, "upper_mark_eV": -1.4}, "Zn 3d": {"electrons_per_atom": 10.0, "centre_eV": -5.08, "lower_mark_eV": -5.3, "upper_mark_eV": -3.7}, "Cl 3p": {"electrons_per_atom": 5.6, "centre_eV": -1.52, "lower_mark_eV": -3.9, "upper_mark_eV": -0.5}}, "shares_within_0.3_eV_of_the_valence_band_top_percent": {"Cl 3p": 78, "Pb 6s": 17, "Zn 3d": 3, "Pb 6p": 1, "the rest": 1}, "shares_within_0.3_eV_of_the_conduction_band_bottom_percent": {"Pb 6p": 65, "Cl 3p": 9, "the rest": 26}, "shares_of_the_highest_filled_state_percent": {"Cl 3p": 77, "Pb 6s": 18, "Zn 3d": 4, "the rest": 1}, "shares_of_the_lowest_empty_state_percent": {"Pb 6p": 82, "Cl 3p": 8, "the rest": 10}}, "ground_state": {"method": "r²SCAN+rVV10", "program": "our DFT code", "energy_above_hull_meV_per_atom": 41, "magnetic_order": "none"}, "notes_on_the_results": {"notes": ["Part of Pb 6p lies far down, among the s bands, which pull its lower mark down to −14.1 eV, and can pull its centre too, which comes out at −4.54 eV, so neither is given as a value."]}, "run_times": {"this_property": ["Our DFT code, r²SCAN+rVV10 single point with density of states (12 atoms, 4×4×4 k-mesh, 9×9×9 k-mesh for the density of states): 33 s on 16 vCPUs (Intel Xeon)."]}}